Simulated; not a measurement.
{"series": "A molecule breaks one of a surface atom's bonds (the etchant: I₂; the proton's relay: none; the surface: Ge(110), with one H on each top Ge atom; the site: 1; the atom's end groups at first: I; the kind of bond: one to the solid; the earlier steps' gas: HI)", "what_changes": "the number of earlier steps on that atom, and where an atom has unlike bonds the one that breaks", "about": "These values are gathered from the members' own records, and the series may have further members that aren't given here. A pair of members is compared in the methods that have both. The methods disagree on it if two put it in opposite orders, each by more than any stated margin, and it's otherwise too close to tell if one is within that margin. Signs are counted likewise. A percentage is null where the mean size is within the margin. Agreement between methods doesn't show that they're right.", "quantities": [{"quantity": "the reaction energy, in eV", "methods_and_checks": [{"for": ["0, (*Ge)(*GeH)₂GeI, bond to *GeH (a chain bond)", "1, (*Ge)(*GeH)GeI₂, bond to *GeH (a chain bond)"], "about": "Plane-wave PAW DFT on slabs in the DFT code, with no zero-point terms. A learned potential proposed the structures, r²SCAN+rVV10 converged them, and any other method is a single point on those. Where 17 saddles from the same search were set against experiments, mostly for small molecules on silicon and metals, r²SCAN+rVV10's energy from the gas was off by 0.38 eV on average (70% of their mean size), and too low in 16. Against seven measured activation energies of eliminations from silanes, halodisilanes and germanes in the gas, r²SCAN+rVV10 with zero-point terms was off by 0.18 eV on average (8%), and missed our mark on the changes between like reactions (0.28 eV off, or about 100% of their mean size). On those molecules ωB97M-V (7%) and CCSD(T) (5%) met our marks. The highest step of one atom's removal didn't predict the measured activation energies of eight whole etches of Si and SiO₂, and missed our mark. Three of those, all by halogens or their atoms, had a stage for which no path to a stable product was found, and the other five were off by 0.8 eV on average (about 80%). RPBE has no dispersion term, so can put a state that dispersion binds, as it does a large adsorbed molecule, far too high. The methods' agreement is therefore also counted without it."}, {"for": ["1, (*Ge)(*GeH)GeI₂, bond to *Ge (a back bond)"], "about": "Plane-wave PAW DFT on slabs in the DFT code, with no zero-point terms. A learned potential proposed the structures, r²SCAN+rVV10 converged them, and any other method is a single point on those. Where 17 saddles from the same search were set against experiments, mostly for small molecules on silicon and metals, r²SCAN+rVV10's energy from the gas was off by 0.38 eV on average (70% of their mean size), and too low in 16. Against seven measured activation energies of eliminations from silanes, halodisilanes and germanes in the gas, r²SCAN+rVV10 with zero-point terms was off by 0.18 eV on average (8%), and missed our mark on the changes between like reactions (0.28 eV off, or about 100% of their mean size). On those molecules ωB97M-V (7%) and CCSD(T) (5%) met our marks. The highest step of one atom's removal didn't predict the measured activation energies of eight whole etches of Si and SiO₂, and missed our mark. Three of those, all by halogens or their atoms, had a stage for which no path to a stable product was found, and the other five were off by 0.8 eV on average (about 80%). RPBE has no dispersion term, so can put a state that dispersion binds, as it does a large adsorbed molecule, far too high. The methods' agreement is therefore also counted without it. A value “on a cluster” is a hybrid's on the slab, corrected to the named method on a cluster that is cut from it, and so isn't independent of that hybrid's."}], "members": [{"member": "0, (*Ge)(*GeH)₂GeI, bond to *GeH (a chain bond)", "note": "Its own record lists a doubt. It's to the lowest product found. ", "r²SCAN+rVV10": 0.41, "HSE06-D3(BJ)": 0.15, "rev-vdW-DF2": 0.38, "RPBE": 1.38}, {"member": "1, (*Ge)(*GeH)GeI₂, bond to *Ge (a back bond)", "note": "Its own record lists a doubt. Earlier steps pressed their atoms into a tight place, and the value includes the relief of any strain there.", "r²SCAN+rVV10": -2.29, "HSE06-D3(BJ)": -2.39, "rev-vdW-DF2": -2.06, "RPBE": -1.49, "ωB97M-V on a cluster": -2.44}, {"member": "1, (*Ge)(*GeH)GeI₂, bond to *GeH (a chain bond)", "note": "Other bonds changed too, so its value isn't this step's. Earlier steps pressed their atoms into a tight place, and the value includes the relief of any strain there."}], "agreement": {"margin": 0.03, "all methods but RPBE and ωB97M-V on a cluster": {"on_each_member's_sign": {"agree": 2, "disagree": 0}, "on_each_pair's_order": {"agree": 1, "disagree": 0}}, "all methods": {"on_each_member's_sign": {"agree": 2, "disagree": 0}, "on_each_pair's_order": {"agree": 1, "disagree": 0}}, "HSE06-D3(BJ) against r²SCAN+rVV10": {"on_each_member's_sign": {"agree": 2, "disagree": 0}, "on_each_pair's_order": {"agree": 1, "disagree": 0}, "mean_difference": -0.18, "mean_absolute_difference_as_percent_of_the_mean_size": 13.3, "mean_absolute_difference_in_changes_between_members_as_percent_of_their_mean_size": 5.9}, "rev-vdW-DF2 against r²SCAN+rVV10": {"on_each_member's_sign": {"agree": 2, "disagree": 0}, "on_each_pair's_order": {"agree": 1, "disagree": 0}, "mean_difference": 0.1, "mean_absolute_difference_as_percent_of_the_mean_size": 9.6, "mean_absolute_difference_in_changes_between_members_as_percent_of_their_mean_size": 9.6}, "RPBE against r²SCAN+rVV10": {"on_each_member's_sign": {"agree": 2, "disagree": 0}, "on_each_pair's_order": {"agree": 1, "disagree": 0}, "mean_difference": 0.885, "mean_absolute_difference_as_percent_of_the_mean_size": 65.6, "mean_absolute_difference_in_changes_between_members_as_percent_of_their_mean_size": 6.3}}}]}